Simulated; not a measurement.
{"formula": "Rb2CdZnCl6", "space_group": "R-3", "property": "effective masses", "method": {"name": "r²SCAN+rVV10 without spin–orbit coupling or phonons, as the bare bands' conductivity masses, averaged over each edge's carriers at 300 K", "program": "The DFT code and BoltzTraP2 26.3.1", "known_error": "In our tests against HSE06 with spin–orbit coupling, r²SCAN's mean masses were 8% off for the electrons of 12 semiconductors and 13% off for the holes of nine, which were mostly too light."}, "notes": ["A carrier's mass is the harmonic mean over directions.", "The distance to the next band is the least at one k-point, among the states within 0.1 eV of the edge.", "Spin–orbit coupling splits a degenerate valence top, and can make the holes' density-of-states mass lighter.", "The remaining notes are on the crystal's structure and ground state.", "The gap of a halide in r²SCAN+rVV10 is typically 25 to 35% too narrow, by our tests."], "values": {"electron_mass_mₑ": 0.3, "electron_masses_by_direction_mₑ": {"in the ab plane": 0.31, "along c": 0.29}, "electron_density_of_states_mass_mₑ": 0.3, "effective_density_of_conduction_states_at_300_K_per_cm3": 4.1e+18, "conduction_bottom_at": "Γ", "distance_to_the_next_conduction_band_eV": 3.71, "hole_mass_mₑ": 1.0, "hole_masses_by_direction_mₑ": {"in the ab plane": 1.1, "along c": 0.84}, "hole_density_of_states_mass_mₑ": 5.2, "effective_density_of_valence_states_at_300_K_per_cm3": 3e+20, "valence_top_at": "Γ", "distance_to_the_next_valence_band_eV": 0.0}, "structure": {"cell": {"a": 7.138, "c": 17.329}, "sites": [["Rb", "6c", 0, 0, 0.2501], ["Cd", "3a", 0, 0, 0], ["Zn", "3b", 0, 0, 0.5], ["Cl", "18f", 0.0107, 0.4754, 0.2477]], "relaxed_in": "r²SCAN+rVV10", "starting_structure": "a calculated one from the Alexandria database"}, "ground_state": {"method": "r²SCAN+rVV10", "program": "dft", "energy_above_hull_meV_per_atom": 24, "magnetic_order": "none"}, "notes_on_the_results": {"notes": ["Two bands meet at the valence top, to within 5 meV."]}, "run_times": {"this_property": ["r²SCAN+rVV10 single point with band energies, 2 runs (10 atoms, 50 k-points): 10 s (bands at 1 k-point) and 20 s (bands at 40 k-points) on 4 vCPUs (Intel Xeon).", "r²SCAN+rVV10 single point with band energies, 5 runs (10 atoms, 50 k-points): from 12 s (bands at 183 k-points) to 18 s (bands at 320 k-points) on 16 vCPUs (Intel Xeon), summing to 79 s.", "BoltzTraP2, band interpolation and Boltzmann transport (10 atoms, 6 bands, 737 irreducible k-points): 25 s on 4 vCPUs (AMD EPYC).", "Together these used 25 vCPU-minutes."]}}